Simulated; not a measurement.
{"formula": "CuSe3I", "space_group": "R-3m", "property": "refractive index and optical absorption", "method": {"name": "r²SCAN+rVV10 by independent particles, moved to HSE06's gap, without excitons, local fields, phonons or spin–orbit coupling", "program": "dft", "known_error": "In our tests on 54 crystals with direct gaps over 1.2 eV, it missed the refractive index measured below the gap by 3% on average, while Abbe numbers were about a quarter too high, and absorption near the edge was often only half the measured."}, "notes": ["Local fields, which are strong in a molecule or a molecular ion, would lower the index most along its bonds, and can halve the birefringence. If p, d or f levels of I form a band edge, spin–orbit coupling mixes them, which can brighten a weak or forbidden transition, though not one that parity forbids.", "The onsets share the error of HSE06's gap. In our tests on 80 compounds of Cu or Ag, HSE06 missed the measured gap by 0.35 eV on average, and was usually too narrow.", "Coordinates of k are in the reciprocal axes of the conventional cell.", "The remaining notes are on the crystal's structure and ground state.", "r²SCAN+rVV10 puts Cu's and Ag's filled d levels too high, so such a compound's gap is typically 0.6 to 1.1 eV too narrow, and can close."], "caution": "Some of these results are doubtful; see the notes after them.", "values": {"refractive_index_at_long_wavelengths": 2.8, "electronic_permittivity": 7.85, "refractive_index_at_589_nm": 3.22, "refractive_index_at_589_nm_by_polarisation": {"across c": 3.41, "along c": 2.82}, "birefringence_at_long_wavelengths": 0.445, "birefringence_at_589_nm": 0.595, "abbe_number": null, "onset_of_direct_absorption_at_1_per_μm_eV": 2.36, "onset_above_band_gap_eV": 0.35, "onset_of_direct_absorption_at_10_per_μm_eV": 2.66, "direct_absorption_at_589_nm_per_μm": 0, "efficiency_of_an_ideal_solar_cell_0.5_μm_thick_by_direct_absorption_percent": 13.7}, "structure": {"cell": {"a": 14.045, "c": 14.22}, "sites": [["Cu", "18h", 0.1649, 0.8351, 0.2207], ["Se", "18h", 0.0866, 0.9134, 0.1186], ["Se", "18h", 0.087, 0.913, 0.5404], ["Se", "18h", 0.088, 0.912, 0.8062], ["I", "18f", 0.3501, 0, 0]], "relaxed_in": "r²SCAN+rVV10", "starting_structure": "a measured one from the Crystallography Open Database"}, "ground_state": {"method": "r²SCAN+rVV10", "program": "dft", "energy_above_hull_meV_per_atom": 0, "magnetic_order": "none"}, "notes_on_the_results": {"notes": ["Every transition is moved up by 0.78 eV, which makes the least direct gap 2.18 eV, as in HSE06. The band gap in HSE06 is 2.01 eV, and without phonons nothing is absorbed between the two.", "The transition across r²SCAN+rVV10's least direct gap, at a point near k = (0.48, 0.52, 0.09), is weak: its Kane energy 2|p|²/m is 0.01 eV, as a mean over polarisations (0.01 across c and 0.02 along c). The first transition at that point whose mean Kane energy is 1 eV or more lies 0.79 eV higher.", "The polarisations' onsets lie close together: their spread, from where one reaches 1 per μm to where all do, is 0.08 eV.", "Up to 9 eV, the mean ε₂, smoothed by 0.1 eV, has peaks of 12 at 3.8 eV, 5.8 at 6.6 eV and 8.4 at 8.4 eV.", "The mean index rises by 0.6104 from 656 to 486 nm, for an Abbe number of 3.6, which doesn't count, since the crystal absorbs at or near those wavelengths.", "Sunlight (AM1.5G) offers 14.4 mA/cm² above the band gap of 2.01 eV, of which a film 500 nm thick on a mirror, with no reflection at its front, absorbs 8.8 by direct transitions. With only the radiative loss of a perfect absorber with that gap, a film's efficiency would be 13.7%.", "Spin–orbit coupling, which is left out, narrows the least direct gap by 0.10 eV, and may move the onsets by as much. The absorption at 589 nm could then be much stronger."]}, "run_times": {"this_property": ["HSE06 single point with band energies (30 atoms, 2×2×2 k-mesh, bands at 1 k-point): 24 s on 32 vCPUs (AMD EPYC).", "r²SCAN+rVV10 single point with independent-particle optics (30 atoms, 3×3×3 k-mesh, 397 bands, k·p interpolation between the k-points): 88 s on 16 vCPUs (AMD EPYC).", "r²SCAN+rVV10 single point with independent-particle optics (30 atoms, 3×3×3 k-mesh, 1 k-point for the optics, 46 empty bands): 37 s on 16 vCPUs (AMD EPYC).", "Together these used 46 vCPU-minutes."]}}